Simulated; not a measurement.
{"formula": "Y2RhSn", "space_group": "P2_1/m", "property": "optical response and colour of a metal", "method": {"name": "r²SCAN", "program": "dft", "known_error": "In our tests on 21 metals, its reflectance near 633 nm missed the measured one by 4 percentage points in the median, but by 19 to 28 in copper, TiN and AuAl₂, and in an earlier test by 38 in VN."}, "notes": ["The spectrum is that of independent particles, without local fields or spin–orbit coupling. The free electrons' damping isn't calculated, but taken as 0.1 eV. The transitions between bands are smeared by 0.1 eV, and their lifetimes, which would smooth peaks and dips, are left out.", "A reflectance is a flat surface's at normal incidence, and the colour is that of its mirror reflection in daylight. They and ε are means over polarisations. The film is free-standing and has that mean ε, and the sunlight is AM1.5G. The sphere is far smaller than the wavelength, and a value for a range is a mean over photon energy.", "The lowest plasmon is taken as the first energy at which ε₁ rises through zero with an ε₂ under 2, or under 5 if that zero is sharp. The strongest peak of energy loss can lie far higher. Over 8 eV ε₁ often grazes zero, so the plasmon can be many eV wide, and another zero could have counted. Its energy hasn't been tested against measurement."], "values": {"unscreened_plasma_energy_of_free_electrons_eV": 2.61, "least_unscreened_plasma_energy_over_polarisations_eV": 1.83, "polarisation_of_plasmon_and_onset": "in the direction in which the crystal conducts best", "lowest_plasmon_eV": 13.87, "interband_onset_eV": null, "reflectance_percent": {"450 nm": 43, "550 nm": 49, "633 nm": 54, "650 nm": 55}, "permittivity_at_633_nm": {"ε1": -3.6, "ε2": 17}, "interband_ε2": {"0.5 eV": 48, "0.75 eV": 45, "1 eV": 39, "1.25 eV": 32, "1.5 eV": 24, "2 eV": 16, "3 eV": 12, "5 eV": 6.9}, "plasmonic_quality_−ε1/ε2_at_633_nm": 0.21, "colour_CIELAB": {"L*": 76, "a*": 3, "b*": 7, "C*": 8}, "sunlight_absorbed_by_an_opaque_piece_percent": 45, "daylight_through_a_10_nm_film_percent": 32, "width_of_hyperbolic_range_eV": 0.0, "absorption_of_a_small_sphere_in_water_um2_per_um3": {"400 to 700 nm": 18, "700 to 1350 nm": 5.7}, "mean_interband_ε2_from_800_to_2500_nm": 37}, "structure": {"cell": {"a": 6.247, "b": 3.902, "c": 8.704, "beta": 110.13}, "sites": [["Y", "2e", 0.1747, 0.25, 0.3923], ["Y", "2e", 0.7456, 0.25, 0.9555], ["Rh", "2e", 0.1175, 0.25, 0.7959], ["Sn", "2e", 0.6278, 0.25, 0.2952]], "relaxed_in": "r²SCAN", "starting_structure": "a calculated one from the Alexandria database"}, "ground_state": {"method": "r²SCAN", "program": "dft", "energy_above_hull_meV_per_atom": 40, "magnetic_order": "none"}, "notes_on_the_results": {"notes": ["The free electrons' plasma energy is 2.61 eV (3.5 along b, 2.2 at 26° from c and 1.8 at 46° from a). The plasmon is given for light polarised in the direction in which the crystal conducts best. That polarisation's ε₁ first rises through zero at 0.53 eV, but with an ε₂ of 49 that is too damped to count as a plasmon. The lowest zero that is sharp, or has little loss, is the plasmon at 13.87 eV.", "For light polarised in the direction in which the crystal conducts best, the ε₂ of the transitions between bands is already over 1 at 0.3 eV, the lowest energy that is looked at, so no onset is given. A clear window, in which it stays under 1 just above the plasmon, is looked for only where the plasmon lies under 5 eV.", "At 633 nm, by axis, ε is −9.5 + 23i along b, −2.3 + 15i at 15° from c and 1.0 + 15i at 35° from a. Depending on the polarisation, the reflectance runs from 47 to 65%, a contrast of 18 points.", "The absorption of a small sphere of it in water has no strong, clear peak between 0.5 and 5 eV, but rises to 68 μm² per μm³ by 5 eV. The sphere's plasmon needs ε₁ near −3.5 and a small ε₂.", "From 1.34 eV to 5.53 eV, ε₁ is negative for one polarisation and positive for another, and that is the widest of several such stretches. But to count as hyperbolic it has to be larger in size than ε₂ in both, and no such range is 0.05 eV wide. Within that stretch it comes nearest at 2.54 eV, where ε is −4.9 + 13i along b and 3.5 + 9.2i nearly perpendicular to the bc plane."]}, "run_times": {"this_property": ["r²SCAN single point with independent-particle optics (8 atoms, 288 k-points, 144-point k-mesh for the optics, 140 bands, k·p interpolation between the k-points): 2.0 min on 4 vCPUs (AMD EPYC)."]}}